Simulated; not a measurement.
{"formula": "RbSbBrF3", "space_group": "P-1", "property": "dielectric response", "method": {"name": "r²SCAN perturbation theory, at 0 K", "program": "dft", "known_error": "In our tests against measurements, in r²SCAN, electronic permittivities of main-group and closed-shell compounds were typically 4% too high (65 crystals), and static ones under 20 were 4% off (85, mostly measured at room temperature)."}, "notes": ["The indices and the reflectance, at normal incidence, hold well below the gap and above the vibrations, and the polarisability is by Clausius and Mossotti's relation. A single permittivity is a mean over directions, and the single index and the reflectance follow from the mean electronic permittivity. The principal indices are listed lowest first, and the birefringence is their spread.", "Tensors have x along a and y in the plane of a and b, and a Born tensor is that of the atom at its site's listed position, with a row for each direction of the field. An element's sites are numbered in the structure's order.", "The listed frequencies are harmonic, at Γ and transverse, with each degenerate set given once. Stability away from Γ wasn't calculated.", "The values leave out spin–orbit coupling.", "The remaining notes are on the crystal's structure and ground state.", "The gap of a halide in r²SCAN is typically 25 to 35% too narrow, by our tests."], "structure": {"cell": {"a": 4.494, "b": 7.7, "c": 8.97, "alpha": 110.45, "beta": 100.04, "gamma": 104.07}, "sites": [["Rb", "2i", 0.0148, 0.189, 0.3504], ["Sb", "2i", 0.314, 0.6608, 0.2078], ["Br", "2i", 0.437, 0.2675, 0.0714], ["F", "2i", 0.2209, 0.2584, 0.6988], ["F", "2i", 0.305, 0.6232, 0.415], ["F", "2i", 0.3962, 0.9446, 0.3189]], "relaxed_in": "r²SCAN", "starting_structure": "a measured one from the Crystallography Open Database"}, "values": {"static_permittivity": 7.51, "electronic_permittivity": 2.84, "ionic_permittivity": 4.66, "refractive_index": 1.69, "principal_refractive_indices": [1.596, 1.702, 1.758], "birefringence": 0.162, "reflectance_below_the_gap": 0.065, "electronic_polarisability_Å3_per_formula_unit": 12.3, "static_permittivity_tensor": [[6.82, -0.67, -1.74], [-0.67, 7.65, 1.2], [-1.74, 1.2, 8.06]], "electronic_permittivity_tensor": [[2.94, -0.08, -0.23], [-0.08, 2.89, -0.04], [-0.23, -0.04, 2.7]], "born_charges_e": [{"site": "Rb", "mean": 1.35, "tensor": [[1.24, 0, -0.04], [0.02, 1.36, -0.05], [-0.01, 0.01, 1.44]]}, {"site": "Sb", "mean": 3.53, "tensor": [[3.55, -0.25, -0.82], [-0.12, 3.35, 0.24], [-0.35, 0.12, 3.71]]}, {"site": "Br", "mean": -1.27, "tensor": [[-1.34, 0.13, 0.4], [0.13, -1.38, 0.14], [0.42, 0.11, -1.08]]}, {"site": "F1", "mean": -1.23, "tensor": [[-1.99, -0.11, -0.36], [-0.07, -0.66, -0.12], [-0.23, -0.1, -1.04]]}, {"site": "F2", "mean": -1.2, "tensor": [[-0.7, -0.22, 0.5], [-0.05, -0.89, 0.58], [0.11, 0.55, -2.01]]}, {"site": "F3", "mean": -1.19, "tensor": [[-0.76, 0.46, 0.32], [0.1, -1.78, -0.78], [0.07, -0.7, -1.02]]}], "infrared_active_frequencies_cm-1": [52, 62, 82, 84, 91, 111, 132, 147, 160, 198, 250, 276, 459, 492, 518], "permittivity_that_each_adds": [0.63, 1.08, 0.73, 0.24, 0.22, 0.35, 0.13, 0.37, 0.01, 0.22, 0.05, 0.13, 0.21, 0.15, 0.14], "other_optical_frequencies_cm-1": [39, 43, 51, 54, 70, 74, 86, 94, 111, 129, 149, 164, 208, 245, 289, 473, 486, 550], "highest_polar_longitudinal_frequency_cm-1": 562}, "ground_state": {"method": "r²SCAN", "program": "dft", "energy_above_hull_meV_per_atom": 0, "magnetic_order": "none"}, "notes_on_the_results": {"notes": ["Of the 4.66 that the ions add to the mean permittivity, 1.08 comes from the vibration at 62 cm⁻¹ (kinetic energy 40% Rb, 39% Br and 18% F), 0.73 from that at 82 cm⁻¹ (68% Rb and 19% Br) and 0.63 from that at 52 cm⁻¹ (66% Br and 21% Rb). The polar vibrations' mean frequency, weighted by what each adds and taken over inverse squares, is 79 cm⁻¹.", "The lowest optical vibration's kinetic energy is 38% Sb, 29% Rb, 17% Br and 16% F, and the highest one's 85% F and 15% Sb.", "The structure's symmetry forbids piezoelectricity."]}, "run_times": {"this_property": ["r²SCAN DFPT Γ-point phonons, permittivity and Born charges with their ground state (12 atoms, 45 k-points, further k-points of its own for the field's response): 31 s on 16 vCPUs (AMD EPYC)."]}}